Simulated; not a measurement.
{"formula": "BaCaZn10", "space_group": "Pmmm", "property": "electric field gradients and quadrupole couplings", "method": {"name": "r²SCAN", "program": "dft", "known_error": "In our tests on 74 crystals, 83 quadrupole couplings of various elements lay typically 10% from the measured ones, and within 25% four times in five, though small ones can be far off."}, "notes": ["The gradients are for atoms at rest. Vzz is the tensor's principal value of largest size. A coupling is the size of eQVzz/h, for the isotope's tabulated quadrupole moment Q (Stone, IAEA, INDC(NDS)-0833, 2021). A site's number counts its element's sites in the structure's order."], "caution": "Some of these results are doubtful; see the notes after them.", "values": {"sites": {"Ba": {"Vzz_1e21_V_per_m2": 5.3, "asymmetry": 0.16, "isotope": "137Ba", "quadrupole_coupling_size_MHz": 30.3, "highest_NQR_line_MHz": 15.2}, "Ca": {"Vzz_1e21_V_per_m2": -0.66, "asymmetry": 0.92, "isotope": "43Ca", "quadrupole_coupling_size_MHz": 0.654, "highest_NQR_line_MHz": 0.127}, "Zn1": {"Vzz_1e21_V_per_m2": -2.7, "asymmetry": 0.09, "Vzz_axis": "along a", "isotope": "67Zn", "quadrupole_coupling_size_MHz": 7.97, "highest_NQR_line_MHz": 2.39}, "Zn2": {"Vzz_1e21_V_per_m2": 1.99, "asymmetry": 0.73, "Vzz_axis": "along b", "isotope": "67Zn", "quadrupole_coupling_size_MHz": 5.88, "highest_NQR_line_MHz": 1.63}, "Zn3": {"Vzz_1e21_V_per_m2": -3.74, "asymmetry": 0.01, "Vzz_axis": "along a", "isotope": "67Zn", "quadrupole_coupling_size_MHz": 11.0, "highest_NQR_line_MHz": 3.31}, "Zn4": {"Vzz_1e21_V_per_m2": -4.32, "asymmetry": 0.08, "Vzz_axis": "along a", "isotope": "67Zn", "quadrupole_coupling_size_MHz": 12.7, "highest_NQR_line_MHz": 3.82}, "Zn5": {"Vzz_1e21_V_per_m2": -2.07, "asymmetry": 0.64, "Vzz_axis": "along a", "isotope": "67Zn", "quadrupole_coupling_size_MHz": 6.1, "highest_NQR_line_MHz": 1.71}}}, "structure": {"cell": {"a": 4.204, "b": 5.49, "c": 9.55}, "sites": [["Ba", "1a", 0, 0, 0], ["Ca", "1g", 0, 0.5, 0.5], ["Zn", "1d", 0.5, 0, 0.5], ["Zn", "1f", 0.5, 0.5, 0], ["Zn", "2q", 0, 0, 0.3439], ["Zn", "2r", 0, 0.5, 0.1814], ["Zn", "4v", 0.5, 0.2588, 0.2634]], "relaxed_in": "r²SCAN", "starting_structure": "a calculated one from the Alexandria database"}, "ground_state": {"method": "r²SCAN", "program": "dft", "energy_above_hull_meV_per_atom": 47, "magnetic_order": "none"}, "notes_on_the_results": {"notes": ["At Zn2, a coarser mesh of k-points changes the gradient by 7%.", "At Zn5, a coarser mesh of k-points changes the gradient by 5%.", "At Ba and Ca, a coarser mesh of k-points may change the gradient by up to a quarter, or by 0.04 × 10²¹ V/m² where it is small.", "Where the asymmetry is near 1, Vzz's sign and axis say little."]}, "run_times": {"this_property": ["r²SCAN single point with electric field gradients (12 atoms, 880 k-points): 19 s on 16 vCPUs (AMD EPYC).", "r²SCAN single point with electric field gradients (12 atoms, 392 k-points): 40 s on 4 vCPUs (AMD EPYC).", "Together these used 7.7 vCPU-minutes."]}}